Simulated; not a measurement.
{"formula": "V6RuSi", "space_group": "Pm-3", "property": "orbital make-up of the electronic states", "method": {"name": "r²SCAN, with Löwdin's projections of the states", "program": "our DFT code", "known_error": "In our tests on 61 crystals, our DFT code and VASP agreed within 0.05 eV on a centre and 1 point on a share nine times in ten, but another choice of orbitals often changes a share by 10 to 60% of itself, and typically moves a centre by 0.1 eV, or by 0.3 for an early metal's d and 0.7 for a metal's p."}, "notes": ["Our DFT code projects the states on free atoms' orbitals, made orthogonal by Löwdin's method, and our own script averages over energy, so counts and shares are approximate.", "A shell's centre is the mean energy of the middle 80% of its filled states, over all its element's atoms, and its marks are the means around their 10% and 90% points. Its count includes its share of the bonds, so a formally empty shell has one too.", "Energies are from the Fermi level, and states are counted down to −12 eV, or −17 for V 3d and Si 3p. A shell may have gaps between its marks, so its centre is a mean and needn't be a level. Weight in a distant band can pull a mark far out, and the centre too.", "Densities of states are of both spins, and are converged to about 5%, except beside narrow peaks and in dips. Those at the Fermi level are averaged over about 0.1 eV, so beside a steep edge they take in its tail.", "The rest of the states lies in shells that aren't named, such as most elements' outer s, or in no orbital, as between the atoms. Most metals' empty p shells aren't projected on, so their neighbours' counts and shares take in part of that weight."], "structure": {"cell": {"a": 4.71}, "sites": [["V", "6f", 0.2503, 0, 0.5], ["Ru", "1a", 0, 0, 0], ["Si", "1b", 0.5, 0.5, 0.5]], "relaxed_in": "r²SCAN", "starting_structure": "a calculated one, made by putting other elements into a structure from the Materials Project or the Crystallography Open Database and relaxing it with the learned potential PET-OMat"}, "values": {"filled_shells": {"V 3d": {"electrons_per_atom": 4.0, "centre_eV": -1.81, "lower_mark_eV": -4.0, "upper_mark_eV": -0.5}, "Ru 4d": {"electrons_per_atom": 7.3, "centre_eV": -3.2, "lower_mark_eV": -4.3, "upper_mark_eV": -1.3}, "Si 3p": {"electrons_per_atom": 3.1, "centre_eV": -3.92, "lower_mark_eV": -5.5, "upper_mark_eV": -2.0}}, "states_at_the_fermi_level_per_eV_per_atom": 0.76, "mean_states_per_eV_per_atom_in_ranges_from_the_fermi_level": {"−1.5 to 0 eV": 1.16, "−0.3 to 0 eV": 0.71, "0 to 0.3 eV": 0.94, "0 to 1.5 eV": 0.87}, "shares_at_the_fermi_level_percent": {"V 3d": 82, "Ru 4d": 4, "Si 3p": 2, "the rest": 12}, "states_at_the_fermi_level_per_eV_per_atom_of_its_element": {"V 3d": 0.83, "Ru 4d": 0.27, "Si 3p": 0.097}}, "ground_state": {"method": "r²SCAN", "program": "our DFT code", "energy_above_hull_meV_per_atom": 33, "magnetic_order": "none"}, "notes_on_the_results": {"notes": ["Within 1.5 eV of the Fermi level the density of states, per eV and atom and averaged over about 0.1 eV, is highest (2.04) at −1.00 eV. It stays above half of that from −2.03 to −0.68 eV, which reaches beyond those 1.5 eV. Within 1.5 eV of the Fermi level it is lowest (0.44) at +1.00 eV."]}, "run_times": {"this_property": ["Our DFT code, r²SCAN single point with density of states (8 atoms, 8×8×8 k-mesh, 14×14×14 k-mesh for the density of states): 26 s on 4 vCPUs (AMD EPYC)."]}}